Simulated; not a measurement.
{"formula": "Ge2O3F2", "space_group": "P-1", "property": "band gap", "method": {"name": "HSE06, without phonons or spin–orbit coupling, but for the values that name the coupling", "program": "dft", "known_error": "In our tests on 31 oxides and halides of Zn, Cd, Ga, In, Ge, Sn or Sb, HSE06's gap was nearly always narrower than the measured one, by 0.55 eV on average."}, "notes": ["HSE06's band edges were sought on its k-mesh, at points where the ground state's bands lie at or near their edges, and where its own levels pointed to a narrower gap. So a place that symmetry doesn't fix is usually taken from those bands, and is only rough.", "Coordinates of k are in the reciprocal axes of the conventional cell."], "structure": {"cell": {"a": 4.57, "b": 5.103, "c": 6.405, "alpha": 101.47, "beta": 109.45, "gamma": 93.33}, "sites": [["Ge", "2i", 0.088, 0.2324, 0.19], ["Ge", "2i", 0.4093, 0.2987, 0.7919], ["O", "2i", 0.1234, 0.1164, 0.8959], ["O", "2i", 0.2873, 0.6262, 0.9039], ["O", "2i", 0.3206, 0.5421, 0.303], ["F", "2i", 0.0981, 0.2371, 0.4977], ["F", "2i", 0.4757, 0.0324, 0.294]], "relaxed_in": "r²SCAN", "starting_structure": "a calculated one from the Open Quantum Materials Database"}, "values": {"band_gap_eV": 3.47, "gap_type": "indirect", "valence_top_at": "near k = (0.1, −0.37, 0.48)", "conduction_bottom_at": "Γ", "least_direct_gap_eV": 3.75, "least_direct_gap_at": "Γ", "band_gap_with_spin_orbit_eV": 3.47}, "ground_state": {"method": "r²SCAN", "program": "dft", "energy_above_hull_meV_per_atom": 89, "band_gap_eV": 2.26, "magnetic_order": "none"}, "notes_on_the_results": {"notes": ["Spin–orbit coupling doesn't change the gap in r²SCAN on this structure, and so is taken not to change HSE06's."]}, "run_times": {"this_property": ["HSE06 single point with band energies (14 atoms, 75 k-points, bands at 8 k-points): 21 s on 16 vCPUs (AMD EPYC).", "r²SCAN+SOC single point with band energies (14 atoms, 75 k-points, with a search for the band edges over many further k-points): 14 s on 16 vCPUs (AMD EPYC).", "Together these used 9.3 vCPU-minutes.", "Of these, the runs added for a study of the band edges with spin–orbit coupling (methods run: r²SCAN+SOC) used 3.7 vCPU-minutes.", "A calculation may also rest on runs that weren't added for it."]}}